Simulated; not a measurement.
{"formula": "AcCrOsO6", "space_group": "P312", "property": "electric field gradients and quadrupole couplings", "method": {"name": "r²SCAN+U (U = 1 eV on Cr)", "program": "dft", "known_error": "These runs use the DFT code's usual PAW data, as the ground state did."}, "notes": ["The gradients are for atoms at rest. Vzz is the tensor's principal value of largest size. A coupling is the size of eQVzz/h, for the isotope's tabulated quadrupole moment Q (Stone, IAEA, INDC(NDS)-0833, 2021).", "Spin–orbit coupling is left out, which can move the gradients at and beside Os. In our tests it moved some heavy elements' by next to nothing, and Bi's in Bi₂Se₃ by over half.", "We haven't compared a gradient at Ac and Os with measurement, so the known error doesn't cover it.", "The gradient at Os depends on how its open d shell is filled, which spin–orbit coupling, left out here, can change. In our tests on four salts of Fe with nearly degenerate d orbitals, the splittings were mostly 1.6 to 3 times too large.", "The remaining notes are on the crystal's structure and ground state.", "The magnetic orders were compared without spin–orbit coupling, which is strong on Os, and can change which is lowest.", "r²SCAN+U can choose the wrong magnetic order, or give one to a crystal that really has none."], "caution": "Some of these results are doubtful; see the notes after them.", "structure": {"cell": {"a": 5.184, "c": 5.317}, "sites": [["Cr", "1a", 0, 0, 0], ["Ac", "1d", "1/3", "2/3", 0.5], ["Os", "1e", "2/3", "1/3", 0], ["O", "6l", 0.3394, 0.0497, 0.7977]], "relaxed_in": "r²SCAN+U (U = 1 eV on Cr)", "starting_structure": "a calculated one from the Alexandria database"}, "values": {"sites": {"Cr": {"Vzz_1e21_V_per_m2": -1.66, "asymmetry": 0.2, "isotope": "53Cr", "quadrupole_coupling_size_MHz": 6.03, "highest_NQR_line_MHz": 3.03}, "Ac": {"Vzz_1e21_V_per_m2": -17.0, "asymmetry": 0.6}, "Os": {"Vzz_1e21_V_per_m2": -19.9, "asymmetry": 0.2, "Vzz_axis": "at 87° to its shortest bond (to O)", "isotope": "189Os", "quadrupole_coupling_size_MHz": 413, "highest_NQR_line_MHz": 208}, "O": {"Vzz_1e21_V_per_m2": 4.58, "asymmetry": 0.55, "isotope": "17O", "quadrupole_coupling_size_MHz": 2.83, "highest_NQR_line_MHz": 0.808}}}, "ground_state": {"method": "r²SCAN+U", "program": "dft", "energy_above_hull_meV_per_atom": 19, "magnetic_order": "antiferromagnetic"}, "notes_on_the_results": {"notes": ["By Löwdin's projections in the DFT code, Os's d orbitals hold 5.61 electrons, and dxy + dx²−y² − (dxz + dyz)/2 − dz² is −0.31, with z along the axis of Vzz. These counts move charge from anions to cations, so they compare only between sites with like neighbours, and to about 0.03 electron. A positive imbalance makes Vzz more positive, but uneven p orbitals, which aren't counted, often outweigh it.", "At Cr, Ac and O, a coarser mesh of k-points may change the gradient by up to a quarter, or by 0.04 × 10²¹ V/m² where it is small.", "The gradients are those of the magnetic state, whose order, uneven filling of the orbitals or slight distortion can give a site a gradient or an asymmetry that the structure's symmetry forbids. Where it makes a site's atoms differ, the largest is given. Vzz runs from +3.69 to +4.58 at O. An NQR line leaves out the hyperfine field of that order, which would split it.", "The remaining notes are on the crystal's structure and ground state.", "In its magnetic order, a distortion strains the crystal by up to 1.8% and shifts atoms by up to 0.04 Å, which is averaged out in the structure that is given.", "The electrons with a U may settle in several states, and this is the lowest that a search found in this cell.", "The crystal comes out as a metal with its U, which suits insulators: a U favours moments, and an order of charges or orbitals that would open a gap can be missed."]}, "run_times": {"this_property": ["r²SCAN+U single point with electric field gradients (18 atoms, 792 k-points, spin-polarised): 4.3 min on 16 vCPUs (Intel Xeon).", "r²SCAN+U single point with electric field gradients on a coarser k-mesh as a check (18 atoms, 360 k-points, spin-polarised): 2.6 min on 16 vCPUs (Intel Xeon).", "r²SCAN+U single point (18 atoms, 360 k-points, spin-polarised): 4.4 min on 16 vCPUs (Intel Xeon).", "Together these used 3.0 vCPU-hours."]}}